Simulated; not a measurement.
{"formula": "Rb2BaFeO4", "space_group": "I-4", "property": "magnetic ordering temperature, exchange couplings and magnons", "method": {"name": "r²SCAN+U (U = 2.5 eV on Fe) fit to collinear orders' energies, with a classical Monte Carlo", "program": "The DFT code and UppASD 6.0.2", "known_error": "On oxides and fluorides with a U it was mostly too low, and came within a quarter of the measured ordering temperature for 7 of 9 in our first test but only 1 of 11 in a second, where it gave 0.1 to 2 times the measured one, and it was far too high for a ferromagnetic iodide."}, "notes": ["These values belong to the calculated collinear order, which may well not be the real one, and another order would have others.", "The couplings are from the energies of collinear orders, with the relaxed crystal held. 14 runs were made, in cells of up to 32 atoms. The k-meshes have 16 to 36 points.", "The model leaves out anisotropy, which can hold a collinear order against a small gain.", "The Curie–Weiss temperature is much rougher than an ordering temperature, and can have the wrong sign where couplings compete.", "A coupling's neighbours are the number of such pairs that an atom of its first site has, on average.", "With the same couplings, quantum spins S would have mean-field and Curie–Weiss temperatures (S + 1)/S times as large as these classical ones.", "With a U the couplings and magnons may still be too strong. Classical spins order too low, which can hide that in the temperature.", "The remaining notes are on the crystal's structure and ground state.", "In our tests on oxides, the gap in r²SCAN with a U missed measured ones by 0.5 eV on average, and was about as often too wide as too narrow.", "r²SCAN+U can choose the wrong magnetic order, or give one to a crystal that really has none."], "caution": "Some of these results are doubtful; see the notes after them.", "values": {"neel_temperature_K": null, "mean_field_temperature_K": null, "curie_weiss_temperature_K": -8.7, "model_keeps_the_order": false, "magnon_bandwidth_meV": null, "mean_spins_with_what_they_induce_μB": {"Fe": 4.0}, "chief_couplings": [{"pair": "Fe–Fe", "distance_Å": 5.94, "neighbours": 8, "spins": "half opposed", "J_meV": -0.14}, {"pair": "Fe–Fe", "distance_Å": 6.38, "neighbours": 4, "spins": "half opposed", "J_meV": -0.13}, {"pair": "Fe–Fe", "distance_Å": 7.73, "neighbours": 2, "spins": "opposed", "J_meV": -0.02}, {"pair": "Fe–Fe", "distance_Å": 9.03, "neighbours": 4, "spins": "opposed", "J_meV": -0.15}]}, "structure": {"cell": {"a": 6.383, "c": 7.731}, "sites": [["Rb", "2a", 0, 0, 0], ["Rb", "2c", 0, 0.5, 0.25], ["Ba", "2b", 0, 0, 0.5], ["Fe", "2d", 0, 0.5, 0.75], ["O", "8g", 0.17, 0.3005, 0.6629]], "relaxed_in": "r²SCAN+U (U = 2.5 eV on Fe)", "starting_structure": "a calculated one from the Alexandria database"}, "ground_state": {"method": "r²SCAN+U", "program": "dft", "energy_above_hull_meV_per_atom": 68, "magnetic_order": "antiferromagnetic"}, "notes_on_the_results": {"notes": ["They are fitted to E = −Σ J e·e over pairs of unit vectors, so a positive J favours parallel spins. There are 4 couplings, out to 9.0 Å, which take in those of longer bonds. The fit misses the energies by 0.00 meV per spin, where those energies span 1.4 meV per spin.", "All of one atom's couplings add up to: Fe +0.63 meV. In such a sum each counts as positive where it favours this order. In the model, parallel spins lie 1.4 meV per spin above this order, with the structure held.", "Cooled in UppASD, the model ends in a spiral or canted state, 0.04 meV per spin below this order. That gain is 11.8% of the cooled state's energy. In that state the Fe–Fe pairs at 5.94 Å that are parallel in this order have a mean cosine of −0.31, and the Fe–Fe pairs at 5.94 Å that are opposed in this order have a mean cosine of −0.31.", "In a classical Monte Carlo (UppASD) the cooled state orders at 1.4 K, against 2.7 K in mean field. Since that state isn't the collinear order that was calculated, neither of its temperatures is given as a value. The order's stiffness depends on distant couplings, which stand in for all longer ones, so the Monte Carlo's figure is rough."]}, "run_times": {"this_property": ["r²SCAN+U single point, 6 runs (spin-polarised): from 5 s (16 atoms, 32 k-points) to 10 s (32 atoms, 16 k-points) on 16 vCPUs (AMD EPYC), summing to 50 s.", "r²SCAN+U single point, 8 runs (spin-polarised): from 10 s (16 atoms, 36 k-points) to 63 s (32 atoms, 16 k-points) on 4 vCPUs, summing to 3.1 min.", "UppASD, classical Heisenberg Monte Carlo temperature scan with the model's ground state (2 spins and 18 couplings per cell, supercells of some thousands of spins): 40 s on 16 vCPUs (AMD EPYC).", "Together these used 36 vCPU-minutes."]}}